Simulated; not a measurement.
{"material": "amorphous SiO₂/largely crystalline HfO₂ with an oxide layer of 50% La and 50% Lu", "family": "dipole layers between amorphous silica and largely crystalline hafnia", "design": {"dopant": "La", "codopant": "Lu", "share": 50}, "added_cations_1e14_per_cm2": {"La": 3.63, "Lu": 3.63}, "method": "Learned potentials made this structure. NEP89 quenched the two films, and PET-MAD relaxed them, and then, with every mass set to 25 u, melted the middle of the stack at 5000 K, held it at 3200 K for 4.5 ps, cooled it to 1400 K in 9 ps and then to 100 K, and relaxed it. r²SCAN at 500 eV (PAW, Γ point, dipole correction) then relaxed it for up to 12 steps, towards 0.12 eV/Å. Atoms tagged 0 stayed where the potentials put them, and those tagged 2 moved as one body. The undoped stacks' and crystalline oxides' values were calculated beforehand in the DFT code, with the same PAW files. A threshold shift is the vacuum step of a blank, which is the same stack with a layer of HfO₂, less this stack's.", "check_against_measurements": "This method missed its check: for six elements, differences between mean shifts were 0.32 V off, where 0.25 was allowed and predicting no change gives 0.44. That supports a large change's direction, and not its size. The other quantities are unchecked. No measured shift was compared for Lu.", "limits": "There is no silicon channel, gate metal or fixed charge, and the layer was put at the interface by hand. The potentials have no explicit long-range electrostatics. PET-MAD's energies favour large dipoles more than r²SCAN's do, so it probably exaggerates differences between layers. The slab's free faces can set its gap. The melt's height is fixed by an assumed volume for each oxide, which the added thickness mostly repeats.", "note": "This is one small glass. Its step scatters from glass to glass by 0.6 to 1.2 V, depending on the layer, so only the mean of many is a prediction. A state's shares are as the DFT code divides it among the atoms, and another division would give other shares.", "zero_of_the_shifts": "The blank only adds HfO₂ to HfO₂, which should shift nothing, yet its vacuum step lies 0.26 ± 0.05 V from that of the stack with no layer, for an unknown cause. So the zero of these shifts is unsure by about that much, and those from the blank were mostly more negative than the measured ones.", "threshold_shift_of_all_cells_V": {"mean": -0.413, "standard_error": 0.068, "cells": 128, "mean_from_the_stack_with_no_layer": -0.148}, "r2SCAN": {"vacuum_step_hafnia_less_silica_eV": -0.792, "slab_gap_eV": 3.499, "highest_filled_state_shares": {"Si": 0.01, "O": 0.9, "Hf": 0.02, "Lu": 0.06, "La": 0.01}, "lowest_empty_state_shares": {"Si": 0.01, "O": 0.09, "Hf": 0.0, "Lu": 0.0, "La": 0.9}, "threshold_shift_V": -0.901, "largest_force_left_eV_per_angstrom": 0.116, "dopants": {"La": {"effective_coordination_number": 4.75, "oxygen_bond_angstrom": 2.398, "share_of_its_oxygens_on_Si": 0.65, "share_of_its_oxygens_on_Hf": 0.41}, "Lu": {"effective_coordination_number": 5.47, "oxygen_bond_angstrom": 2.233, "share_of_its_oxygens_on_Si": 0.48, "share_of_its_oxygens_on_Hf": 0.57}}, "Si_O_Si_bridges": 38, "oxygens_on_one_Si": 20, "O_O_bonds": 0}, "structure_from_the_learned_potentials": {"cell_angstrom": [10.5, 10.5, 29.0], "elements": "Si O O O O O Si O O O O O Si Si O Si O O O Si O O O Si O Si Si Si O O Si Si O Si Si Si O O O Si Si O Si O O Si O O O O O Si O Si O O O O Si O Si O Si O O O O O O O O O O O O O O O Hf Hf O O O O O Hf Hf Hf Hf O O O O O O O Hf O Hf Hf O Hf O Hf Hf O O O O O Hf O O O O O O Hf O O O Hf O O Hf Hf O Hf O O Hf O Hf Hf O Hf O O O O O O Hf Hf O Lu La O O O O O La O O O La O O La Lu Lu Lu O", "tags": "11011111001111111000010010000111011000100000100000101010101000101110011111122212122121211121221121222221222111211212211212111112221221221112221111111111111111111111", "positions_angstrom": [[10.322, 2.467, 11.491], [2.123, 7.755, 12.189], [5.498, 1.942, 7.597], [3.705, 7.427, 14.24], [8.706, 2.429, 11.764], [3.421, 8.111, 9.635], [2.469, 6.852, 9.195], [1.33, 0.472, 19.28], [8.62, 5.064, 6.498], [3.021, 6.167, 7.804], [3.399, 1.325, 12.168], [7.0, 4.336, 10.92], [4.82, 8.456, 10.419], [7.157, 3.03, 11.914], [2.913, 5.428, 12.758], [6.024, 9.886, 16.392], [4.742, 7.415, 11.696], [2.45, 4.68, 5.595], [6.457, 4.384, 7.826], [3.416, 8.642, 6.058], [3.221, 0.674, 7.237], [8.302, 5.729, 9.035], [1.993, 8.897, 6.854], [6.089, 3.212, 6.775], [0.652, 1.294, 12.313], [8.752, 9.887, 7.12], [2.376, 6.126, 6.289], [6.188, 8.374, 7.609], [5.011, 3.895, 5.772], [3.964, 1.564, 9.707], [8.583, 7.92, 12.077], [4.614, 1.09, 11.138], [9.232, 0.253, 5.82], [8.035, 5.583, 10.633], [9.998, 2.901, 16.67], [0.744, 7.982, 7.381], [3.233, 3.182, 7.59], [9.786, 8.64, 7.292], [1.049, 7.707, 8.941], [7.53, 5.58, 7.613], [8.826, 3.444, 6.399], [0.48, 1.343, 7.438], [0.002, 1.269, 5.878], [3.533, 9.895, 5.028], [2.06, 5.758, 10.244], [3.462, 3.5, 5.991], [7.404, 2.807, 5.927], [4.726, 8.61, 6.992], [8.807, 0.345, 8.439], [3.287, 2.171, 5.084], [7.589, 7.108, 11.064], [3.953, 1.818, 8.139], [0.693, 3.745, 11.861], [2.821, 0.724, 5.631], [10.164, 7.592, 11.703], [9.991, 2.781, 5.471], [5.986, 1.909, 11.506], [9.069, 2.975, 7.941], [3.495, 6.956, 12.706], [6.768, 6.92, 7.191], [9.789, 1.638, 8.498], [0.836, 6.633, 6.451], [2.121, 1.246, 13.214], [7.237, 9.408, 6.946], [4.868, 9.976, 11.018], [10.438, 1.827, 9.961], [8.667, 9.55, 12.093], [3.229, 7.18, 5.377], [1.272, 0.677, 5.117], [9.286, 5.278, 11.6], [7.053, 3.484, 13.452], [5.971, 8.411, 9.243], [8.816, 5.378, 20.285], [3.612, 5.342, 20.233], [5.745, 6.561, 17.826], [9.986, 5.382, 23.923], [1.929, 5.388, 23.962], [7.498, 3.64, 22.154], [0.881, 5.786, 11.905], [0.781, 0.132, 23.543], [9.039, 10.495, 18.209], [10.024, 3.632, 21.965], [1.931, 8.881, 23.962], [3.504, 9.022, 20.314], [4.731, 5.394, 23.904], [10.072, 10.436, 19.937], [3.362, 8.887, 22.427], [10.162, 3.868, 19.871], [9.352, 8.94, 17.006], [6.147, 5.297, 19.939], [4.733, 1.893, 23.905], [1.512, 3.45, 19.422], [10.023, 7.134, 21.966], [4.772, 7.139, 21.945], [3.776, 3.581, 18.158], [0.682, 5.753, 19.37], [8.614, 5.39, 22.45], [10.342, 3.903, 15.459], [8.614, 1.89, 22.45], [0.782, 7.134, 23.544], [7.5, 7.142, 22.154], [6.022, 0.142, 23.537], [4.731, 8.891, 23.901], [2.341, 9.098, 18.62], [0.783, 3.633, 23.544], [2.243, 0.134, 22.144], [4.771, 3.637, 21.949], [2.292, 2.375, 14.297], [2.319, 5.714, 16.567], [3.283, 7.231, 18.407], [6.024, 3.641, 23.537], [8.99, 7.195, 17.984], [6.237, 0.316, 15.049], [7.171, 5.392, 23.967], [9.361, 3.736, 18.033], [2.246, 3.637, 22.147], [9.987, 8.89, 23.922], [5.023, 7.058, 19.685], [8.103, 7.535, 13.588], [1.933, 1.883, 23.962], [6.277, 1.724, 19.954], [6.024, 7.141, 23.534], [6.546, 3.376, 18.069], [0.706, 8.626, 19.733], [2.442, 5.244, 18.547], [5.142, 3.543, 19.774], [8.79, 8.885, 20.395], [3.363, 1.886, 22.43], [7.174, 1.893, 23.972], [7.496, 0.143, 22.155], [2.459, 1.932, 18.464], [7.171, 8.893, 23.968], [3.362, 5.389, 22.43], [5.036, 0.044, 19.754], [2.243, 7.137, 22.142], [8.614, 8.892, 22.448], [5.975, 8.813, 19.699], [9.117, 1.914, 20.091], [3.668, 1.909, 20.253], [4.77, 0.14, 21.948], [9.991, 1.884, 23.918], [10.022, 0.13, 21.963], [9.808, 7.174, 19.854], [7.7, 1.732, 18.37], [8.638, 1.991, 16.473], [7.474, 5.398, 18.049], [0.823, 9.496, 11.371], [9.777, 9.279, 15.085], [7.362, 4.982, 15.944], [0.615, 6.041, 13.931], [0.992, 8.787, 17.059], [7.435, 8.976, 16.279], [1.461, 8.242, 14.816], [1.916, 10.154, 13.52], [4.36, 4.677, 15.27], [4.764, 8.902, 16.418], [5.907, 3.173, 15.549], [0.899, 2.198, 17.136], [6.245, 0.399, 17.725], [8.764, 5.175, 14.24], [7.91, 9.634, 14.197], [2.202, 4.479, 14.72], [4.372, 6.712, 16.237], [3.604, 0.197, 18.211]]}, "structure_after_r2SCAN": {"cell_angstrom": [10.5, 10.5, 29.0], "elements": "Si O O O O O Si O O O O O Si Si O Si O O O Si O O O Si O Si Si Si O O Si Si O Si Si Si O O O Si Si O Si O O Si O O O O O Si O Si O O O O Si O Si O Si O O O O O O O O O O O O O O O Hf Hf O O O O O Hf Hf Hf Hf O O O O O O O Hf O Hf Hf O Hf O Hf Hf O O O O O Hf O O O O O O Hf O O O Hf O O Hf Hf O Hf O O Hf O Hf Hf O Hf O O O O O O Hf Hf O Lu La O O O O O La O O O La O O La Lu Lu Lu O", "tags": "11011111001111111000010010000111011000100000100000101010101000101110011111122212122121211121221121222221222111211212211212111112221221221112221111111111111111111111", "positions_angstrom": [[10.383, 2.323, 11.504], [2.222, 7.555, 12.198], [5.498, 1.942, 7.597], [3.86, 7.15, 14.191], [8.769, 2.241, 11.768], [3.41, 8.06, 9.656], [2.46, 6.808, 9.196], [1.494, 0.122, 19.21], [8.62, 5.064, 6.498], [3.021, 6.167, 7.804], [3.46, 1.254, 12.14], [7.093, 4.166, 10.864], [4.836, 8.37, 10.408], [7.229, 2.872, 11.875], [3.032, 5.212, 12.648], [6.183, 9.576, 16.323], [4.812, 7.268, 11.623], [2.45, 4.68, 5.595], [6.457, 4.384, 7.826], [3.416, 8.642, 6.058], [3.221, 0.674, 7.237], [8.334, 5.682, 9.012], [1.993, 8.897, 6.854], [6.089, 3.212, 6.775], [0.724, 1.108, 12.257], [8.752, 9.887, 7.12], [2.376, 6.126, 6.289], [6.188, 8.374, 7.609], [5.011, 3.895, 5.772], [3.992, 1.498, 9.691], [8.687, 7.734, 12.061], [4.656, 1.0, 11.105], [9.232, 0.253, 5.82], [8.108, 5.433, 10.604], [10.141, 2.578, 16.583], [0.744, 7.982, 7.381], [3.233, 3.182, 7.59], [9.786, 8.64, 7.292], [1.055, 7.692, 8.939], [7.53, 5.58, 7.613], [8.826, 3.444, 6.399], [0.48, 1.343, 7.438], [0.002, 1.269, 5.878], [3.533, 9.895, 5.028], [2.036, 5.666, 10.18], [3.462, 3.5, 5.991], [7.404, 2.807, 5.927], [4.726, 8.61, 6.992], [8.807, 0.345, 8.439], [3.287, 2.171, 5.084], [7.647, 6.934, 11.092], [3.953, 1.818, 8.139], [0.763, 3.572, 11.965], [2.821, 0.724, 5.631], [10.255, 7.402, 11.66], [9.991, 2.781, 5.471], [6.055, 1.773, 11.446], [9.069, 2.975, 7.941], [3.605, 6.741, 12.652], [6.768, 6.92, 7.191], [9.789, 1.638, 8.498], [0.836, 6.633, 6.451], [2.19, 1.072, 13.17], [7.237, 9.408, 6.946], [4.87, 9.884, 11.003], [10.487, 1.826, 9.931], [8.78, 9.365, 12.042], [3.229, 7.18, 5.377], [1.272, 0.677, 5.117], [9.383, 5.092, 11.525], [7.121, 3.319, 13.41], [5.983, 8.363, 9.235], [8.965, 5.029, 20.192], [3.761, 4.997, 20.154], [5.914, 6.236, 17.766], [10.144, 5.026, 23.841], [2.087, 5.032, 23.88], [7.655, 3.283, 22.072], [0.956, 5.615, 11.893], [0.939, -0.224, 23.46], [9.201, 10.15, 18.134], [10.181, 3.275, 21.883], [2.088, 8.525, 23.88], [3.658, 8.671, 20.239], [4.888, 5.038, 23.822], [10.233, 10.08, 19.864], [3.519, 8.53, 22.345], [10.326, 3.523, 19.79], [9.518, 8.604, 16.943], [6.292, 4.945, 19.883], [4.89, 1.537, 23.823], [1.669, 3.09, 19.346], [10.181, 6.777, 21.884], [4.93, 6.782, 21.863], [3.936, 3.224, 18.066], [0.846, 5.39, 19.324], [8.772, 5.033, 22.368], [10.469, 3.598, 15.377], [8.771, 1.533, 22.367], [0.939, 6.778, 23.462], [7.657, 6.785, 22.072], [6.18, -0.214, 23.455], [4.889, 8.535, 23.819], [2.496, 8.757, 18.563], [0.94, 3.277, 23.462], [2.401, -0.222, 22.062], [4.929, 3.281, 21.867], [2.348, 2.132, 14.317], [2.454, 5.377, 16.526], [3.448, 6.887, 18.329], [6.181, 3.284, 23.455], [9.169, 6.849, 17.901], [6.372, 0.058, 15.01], [7.329, 5.035, 23.885], [9.534, 3.413, 17.95], [2.403, 3.281, 22.065], [10.144, 8.534, 23.839], [5.166, 6.716, 19.618], [8.258, 7.363, 13.582], [2.091, 1.527, 23.88], [6.438, 1.371, 19.892], [6.181, 6.785, 23.452], [6.712, 3.033, 18.014], [0.863, 8.28, 19.671], [2.591, 4.885, 18.48], [5.293, 3.187, 19.698], [8.952, 8.528, 20.311], [3.52, 1.53, 22.348], [7.332, 1.537, 23.89], [7.653, -0.213, 22.073], [2.602, 1.578, 18.369], [7.329, 8.536, 23.886], [3.519, 5.032, 22.347], [5.19, -0.301, 19.673], [2.4, 6.78, 22.06], [8.771, 8.536, 22.366], [6.121, 8.472, 19.642], [9.266, 1.565, 20.011], [3.82, 1.556, 20.164], [4.928, -0.217, 21.866], [10.149, 1.527, 23.836], [10.179, -0.226, 21.881], [9.977, 6.821, 19.775], [7.863, 1.374, 18.311], [8.783, 1.657, 16.393], [7.642, 5.066, 18.03], [0.921, 9.307, 11.327], [9.985, 9.049, 15.049], [7.517, 4.689, 15.915], [0.742, 5.859, 13.918], [1.152, 8.462, 17.012], [7.616, 8.71, 16.188], [1.645, 8.056, 14.759], [2.04, 9.972, 13.422], [4.48, 4.393, 15.182], [4.94, 8.58, 16.338], [6.027, 2.912, 15.531], [1.034, 1.858, 17.051], [6.394, 0.056, 17.67], [8.894, 4.954, 14.222], [8.141, 9.522, 14.173], [2.316, 4.25, 14.646], [4.518, 6.403, 16.196], [3.753, -0.151, 18.113]]}, "run_times": ["melt and quench of 2 cells with the learned potential PET-MAD, 64 runs (164 atoms): 2,017 to 5,329 s each on 4 vCPUs (AMD EPYC, Intel Xeon).", "r²SCAN relaxation, 128 runs (164 atoms): 129 to 757 s each on 16 vCPUs (AMD EPYC, Intel Xeon).", "HSE06 single point, 4 runs (164 atoms): 446 to 732 s each on 16 vCPUs (AMD EPYC, Intel Xeon)."]}